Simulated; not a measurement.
{"formula": "CaGaIrO6", "space_group": "P-31c", "property": "magnetic moments under pressure", "method": {"name": "r²SCAN, from cells of slightly less and more volume with the shape and atoms relaxed, at 0 K", "program": "dft", "known_error": "In our tests of r²SCAN on three strongly magnetic metals, the net moment's fall with pressure was within 12% of the measured one in two of them, but three times too small in YFe₂, and in 29 crystals whose d ln m/d ln V was 1 or more, another meta-GGA found no magnetic order in half, and typically differed by a factor of two in the rest."}, "notes": ["The values leave out spin–orbit coupling.", "The remaining notes are on the crystal's structure and ground state.", "Without a U, r²SCAN can turn an insulating oxide or halide with moments into a metal.", "The magnetic orders were compared without spin–orbit coupling, which is strong on Ir, and can change which is lowest.", "r²SCAN can give a metal moments that are too large, or that the real one lacks, and can choose the wrong order."], "caution": "The crystal's structure or ground state is in some doubt; see the notes after the results.", "values": {"log_moment_slope_with_log_volume": 0.22, "hydrostatic_bulk_modulus_GPa": 97.7}, "structure": {"cell": {"a": 5.109, "c": 9.971}, "sites": [["Ca", "2b", 0, 0, 0], ["Ga", "2c", "1/3", "2/3", 0.25], ["Ir", "2d", "2/3", "1/3", 0.25], ["O", "12i", 0.0109, 0.373, 0.6447]], "relaxed_in": "r²SCAN", "starting_structure": "a calculated one from the Alexandria database"}, "ground_state": {"method": "r²SCAN", "program": "dft", "energy_above_hull_meV_per_atom": 85, "magnetic_order": "antiferromagnetic"}, "notes_on_the_results": {"notes": ["With 2% less and more volume (steps of 0.02 in ln V), and the shape and atoms relaxed, in the same magnetic order, the pressure changes by +2.04 and −1.87 GPa, which is a bulk modulus of 97.7 GPa. Each 1% of volume changes a by 0.15% and c by 0.71%.", "The integral of the spin density's size, which is 0.19 μB per atom, changes by −0.42% when squeezed and by +0.46% when stretched, so d ln m/d ln V is 0.22.", "The remaining notes are on the crystal's structure and ground state.", "In its magnetic order, a distortion strains the crystal by up to 0.6% and shifts atoms by up to 0.03 Å, which is averaged out in the structure that is given."]}, "run_times": {"this_property": ["r²SCAN relaxation in a fixed cell, 7 runs (36 atoms, 224 k-points, spin-polarised): from 77 s (2 steps) to 3.4 min (7 steps) on 16 vCPUs (AMD EPYC), summing to 16 min."]}}